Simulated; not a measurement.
{"formula": "Sr8Bi5I", "space_group": "I-4", "property": "relaxed structure and formation energy", "method": {"name": "r²SCAN+rVV10", "program": "dft"}, "notes": ["A learned potential took the relaxation's first steps, and DFT finished it. No distortion of lower symmetry was looked for, except any that an order of spins or orbitals brings, so the crystal may be unstable against one.", "The values with spin–orbit coupling rest on a further run, with no atom moved. All the others leave it out. In our tests on four compounds of Pb, formation energies lay 0.12 eV per atom below measured enthalpies on average without the coupling, and 0.03 below with it.", "The hull is built from a list of measured and predicted phases of these elements, in the same method. Most of those were relaxed by a learned potential and then loosely by DFT, which in a few left the potential's cell as it was.", "Without spin–orbit coupling, which lowers free atoms of Tl, Pb, Bi and Po, the cohesive energy is too high.", "A label such as Sr1 counts that element's sites, in the structure's order.", "Our list of phases has no other structure of this formula, so none was compared.", "Its two gaps alone don't show whether spin–orbit coupling has inverted the bands.", "Without spin–orbit coupling, the gap in r²SCAN+rVV10 of a compound of Pb, Bi or Po can be far wider than the real one, as it is in PbTe and Bi₂Te₃.", "With spin–orbit coupling a gap in r²SCAN+rVV10 is usually too narrow, unless the bands are inverted, so it needn't be nearer the real one than the gap without."], "structure": {"cell": {"a": 10.13, "c": 10.132}, "sites": [["Sr", "8g", 0.0738, 0.1678, 0.3017], ["Sr", "8g", 0.0748, 0.3151, 0.9326], ["Bi", "2a", 0, 0, 0], ["Bi", "8g", 0.1318, 0.2492, 0.6175], ["I", "2c", 0, 0.5, 0.25]], "relaxed_in": "r²SCAN+rVV10", "before_relaxation": {"source": "a calculated one from the Alexandria database", "space_group": "I-4", "cell": {"a": 10.246, "c": 10.263}, "sites": [["Sr", "8g", 0.0726, 0.1691, 0.3018], ["Sr", "8g", 0.0743, 0.3141, 0.9304], ["Bi", "2a", 0, 0, 0], ["Bi", "8g", 0.132, 0.2491, 0.6167], ["I", "2c", 0, 0.5, 0.25]]}}, "values": {"formation_energy_eV_per_atom": -1.252, "energy_above_hull_meV_per_atom": 0, "cohesive_energy_eV_per_atom": 3.38, "band_gap_eV": 1.13, "gap_is_direct": true, "least_direct_gap_eV": 1.13, "density_g_per_cm3": 5.98, "volume_Å3_per_atom": 37.13, "magnetic_order": "none", "formation_energy_with_spin_orbit_eV_per_atom": -1.229, "band_gap_with_spin_orbit_eV": 0.7, "least_direct_gap_with_spin_orbit_eV": 0.7, "dimensions_of_bonding": 3, "is_polar": false, "nearest_neighbours_Å": {"Sr–Bi": 3.31, "Sr–I": 3.49}, "neighbours": {"Sr1": "5 Bi at 3.36 to 3.62 Å, 1 I at 3.49 Å and 3 Sr (1 at 3.71, 1 at 3.80 and 1 at 4.03 Å)", "Sr2": "5 Bi at 3.31 to 3.70 Å, 1 I at 3.80 Å and 3 Sr (1 at 3.80, 1 at 4.03 and 1 at 4.04 Å)", "Bi1": "8 Sr (4 at 3.35 and 4 at 3.58 Å)", "Bi2": "8 Sr at 3.31 to 3.70 Å", "I": "8 Sr (4 at 3.49 and 4 at 3.80 Å)"}, "lowest_mixture_of_other_formulas": [{"formula": "Sr3Bi2", "space_group": "R-3", "share_of_atoms": 0.714, "formation_energy_eV_per_atom": -1.116, "structure_is_by_analogy": true}, {"formula": "Sr2BiI", "space_group": "C2/c", "share_of_atoms": 0.286, "formation_energy_eV_per_atom": -1.484, "structure_is_from": "Alexandria"}], "energy_above_that_mixture_meV_per_atom": -31}, "notes_on_the_results": {"notes": ["The formation energy is relative to fcc Sr (ferromagnetic in r²SCAN+rVV10, unlike the real metal; the moments lower that metal by about 8 meV per Sr atom), rhombohedral Bi and solid I₂.", "The relaxed crystal is itself among the listed phases, one from Alexandria.", "No moments survive from a start with parallel spins.", "The band gap is direct, at Γ."], "on_the_method": {"known_error": "On compounds with a large volume per atom in our tests, it missed measured formation enthalpies by 0.06 eV per atom and volumes by 1.7% on average. Its competing phases and elements may have used any of our builds. Put on one zero, their energies agreed within 0.13 meV per atom in nine of ten, but about one magnetic run in fifty ended in another state."}}, "run_times": {"relaxation_and_ground_state": ["The learned potential PET-MAD, first guess at the structure, which DFT may not use (14 atoms): 14 s on 4 vCPUs (AMD EPYC).", "r²SCAN+rVV10 single point, 2 runs (14 atoms): 9 s (16 k-points) and 41 s (3×3×3 k-mesh, spin-polarised) on 4 vCPUs (Intel Xeon).", "r²SCAN+rVV10 relaxation, 2 runs (14 atoms): 6 s (72 k-points, 2 steps) and 19 s (3×3×3 k-mesh, 5 steps) on 16 vCPUs.", "r²SCAN+rVV10 single point with band energies (14 atoms, 3×3×3 k-mesh, bands at 27 k-points): 9 s on 16 vCPUs (AMD EPYC).", "r²SCAN+rVV10 single point with band energies (14 atoms, 3×3×3 k-mesh, bands at 3 k-points): 18 s on 4 vCPUs (Intel Xeon).", "r²SCAN+rVV10+SOC single point with band energies, 2 runs (14 atoms, 16 k-points): 14 s (bands at 8 k-points) and 19 s (with a search for the band edges over many further k-points) on 16 vCPUs (AMD EPYC).", "Together these used 23 vCPU-minutes."]}}